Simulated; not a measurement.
{"formula": "Cu2CdGeTeSe3", "space_group": "Cm", "property": "dielectric response", "method": {"name": "r²SCAN perturbation theory for the field, and r²SCAN+rVV10 finite displacements for the vibrations, at 0 K", "program": "dft", "known_error": "In our tests against measurements, in r²SCAN, electronic permittivities were typically 5% off (81 crystals)."}, "notes": ["The remaining notes are on the crystal's structure and ground state.", "The ground state's two gaps alone don't show whether spin–orbit coupling has inverted the bands.", "r²SCAN+rVV10 puts Cu's and Ag's filled d levels too high, so such a compound's gap is typically 0.6 to 1.1 eV too narrow, and can close."], "caution": "Some of these results are doubtful; see the notes after them.", "values": {"static_permittivity": null, "electronic_permittivity": null, "ionic_permittivity": null, "refractive_index": null, "principal_refractive_indices": null, "birefringence": null, "reflectance_below_the_gap": null, "electronic_polarisability_Å3_per_formula_unit": null, "static_permittivity_tensor": null, "electronic_permittivity_tensor": null, "born_charges_e": null, "infrared_active_frequencies_cm-1": null, "permittivity_that_each_adds": null, "other_optical_frequencies_cm-1": null, "highest_polar_longitudinal_frequency_cm-1": null}, "structure": {"cell": {"a": 8.29, "b": 8.259, "c": 6.937, "beta": 125.91}, "sites": [["Cu", "4b", 0, 0.2365, 0], ["Cd", "2a", 0.4921, 0, 0.4749], ["Ge", "2a", 0.978, 0, 0.4824], ["Te", "2a", 0.3632, 0, 0.7678], ["Se", "2a", 0.8868, 0, 0.7536], ["Se", "4b", 0.3545, 0.2704, 0.2157]], "relaxed_in": "r²SCAN+rVV10", "starting_structure": "a calculated one from the Open Quantum Materials Database"}, "ground_state": {"method": "r²SCAN+rVV10", "program": "dft", "energy_above_hull_meV_per_atom": 17, "magnetic_order": "none"}, "notes_on_the_results": {"notes": ["The numbers that follow are only as calculated, and are too unsure to count as results. In r²SCAN+rVV10 the least direct gap is only 0.14 eV, under our limit of 0.3 eV, below which the response to a field may not be converged.", "Electronic permittivity ε∞, with the ions held: 12.76 along b, and from 12.19 to 14.26 in the plane of a and c, with a mean of 13.07. Well below the gap and above the vibrations, the mean gives a refractive index of 3.615, and the birefringence is 0.284. The least direct gap is only 0.14 eV in r²SCAN, whose gaps are usually too narrow, so the electronic permittivity and the figures that follow from it may be too large. In our tests r²SCAN's ε∞ was 7% above measurement in GaAs, but 29% in Cu₂O, whose band edge has d states.", "Born charges in e, as means over directions: Cu +0.96 (principal values +0.77, +1.03 and +1.08), Cd +2.45 (principal values +2.03, +2.61 and +2.71), Ge +2.55 (principal values +2.32, +2.45 and +2.88), Te −1.29 (principal values −2.02, −1.18 and −0.66), Se1 −1.91 (principal values −2.66, −1.92 and −1.15), Se2 −1.86 (principal values −2.71, −1.68 and −1.18).", "Static permittivity, with the ions free and the cell held: 15.7 along b, and from 14.9 to 16.1 in the plane of a and c, with a mean of 15.6. Of the 2.49 that the ions add to the mean permittivity, 0.41 comes from the vibration at 178 cm⁻¹ (kinetic energy 58% Se and 28% Cu), 0.27 from that at 144 cm⁻¹ (50% Cu, 21% Cd and 17% Te) and 0.27 from that at 189 cm⁻¹ (57% Se and 38% Cu). The lowest vibration that adds 0.1 or more is at 140 cm⁻¹ (58% Cu, 21% Cd and 14% Te), and adds 0.11. The polar vibrations' mean frequency, weighted by what each adds and taken over inverse squares, is 135 cm⁻¹. That leaves out those under 43 cm⁻¹, which together add only 0.03.", "Optical vibrations at Γ, without the longitudinal shift, run from 43 to 259 cm⁻¹, and number 21. The lowest optical vibration's kinetic energy is 36% Cd, 26% Se, 23% Cu and 13% Te, and the highest one's 61% Ge and 37% Se. With the field that a long polar wave brings, the highest frequency in any direction is 266 cm⁻¹.", "Spin–orbit coupling may invert the bands, and these values, which leave it out, could then be far off."]}, "run_times": {"this_property": ["r²SCAN+rVV10 finite-difference Γ-point phonons with their ground state (8 atoms, 200 k-points): 2.5 min on 16 vCPUs (AMD EPYC).", "r²SCAN DFPT permittivity and Born charges with their ground state (8 atoms, 200 k-points, 847-point k-mesh for the density and further k-points of its own for the field's response): 3.9 min on 16 vCPUs (AMD EPYC).", "Together these used 1.7 vCPU-hours."]}}